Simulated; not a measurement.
{"formula": "Bi2AsS2", "space_group": "C2/m", "property": "phonon spectrum", "method": {"name": "harmonic phonons by finite displacements in r²SCAN+rVV10", "program": "The DFT code for the forces and phonopy 4.13 for the interpolation, with our own scripts for the force constants and sums", "known_error": "In our tests of r²SCAN on insulators without moments, the highest optical frequency at Γ, without any longitudinal shift, was typically 1.3% from the measured one (91 crystals) and the entropy at 298 K 1.2% (62), with nine in ten within about 6 and 4%, but one soft polar mode was 30% too low."}, "notes": ["The force constants are from frozen waves at 6 distinct wavevectors, on a superlattice that is at least 8 Å across.", "The LO–TO splitting is from Born charges and ε∞ found by perturbation theory with r²SCAN.", "The optical frequencies at Γ are without the shift of the longitudinal modes.", "The sums over the modes are given whether or not the crystal survives to each temperature, and leave out anharmonicity and thermal expansion.", "An instability between the calculated wavevectors could be missed, as could a weak one to a uniform strain.", "The Debye temperature is that of a Debye spectrum with the same mean frequency, and can lie far from the usual one, which rests on the sound waves.", "The dispersion's lines are in the reciprocal axes of the conventional cell, and run from Γ up to the wave that doubles the primitive cell. A point with * is interpolated, which is least sure for the lowest branches, and can make a real mode imaginary. At ζ = 0 the longitudinal modes have their shift for that direction. On a superlattice under 10 Å across, a low mode with * can be off by half or more, as one was in our test of HfVGe. Here the interpolation may well make the lowest modes too soft.", "Wavevectors q are in the reciprocal axes of the conventional cell.", "The vibrations are calculated without spin–orbit coupling, which can shift them with such heavy atoms.", "The remaining notes are on the crystal's structure and ground state.", "Without spin–orbit coupling, the gap in r²SCAN+rVV10 of a compound of Pb, Bi or Po can be far wider than the real one, as it is in PbTe and Bi₂Te₃.", "With spin–orbit coupling a gap in r²SCAN+rVV10 is usually too narrow, so it needn't be nearer the real one than the gap without."], "caution": "Some of these results are doubtful; see the notes after them.", "values": {"has_imaginary_modes": false, "highest_frequency_cm-1": 325, "optical_frequencies_at_gamma_cm-1": [32, 36, 43, 46, 47, 60, 74, 80, 89, 90, 109, 166, 167, 171, 172, 181, 192, 193, 205, 208, 209, 216, 251, 259, 273, 276, 290], "highest_longitudinal_frequency_at_gamma_cm-1": 301, "frequencies_at_zone_boundary_cm-1": {"q = (1, 0, 1/2)": [20, 30, 31, 33, 35, 41, 45, 55, 63, 76, 89, 97, 112, 120, 161, 165, 168, 178, 181, 190, 200, 206, 209, 216, 219, 254, 262, 270, 302, 325], "q = (1, 0, 0)": [23, 32, 33, 35, 35, 42, 43, 45, 74, 79, 82, 95, 112, 124, 159, 163, 168, 181, 186, 190, 200, 207, 208, 215, 218, 253, 260, 273, 302, 324], "q = (0, 0, 1/2)": [24, 24, 25, 28, 35, 36, 37, 46, 64, 77, 83, 86, 99, 117, 163, 166, 168, 181, 191, 192, 205, 208, 209, 214, 214, 259, 271, 272, 277, 290], "q = (1/2, 1/2, 0)": [42, 42, 48, 53, 53, 62, 64, 64, 76, 82, 89, 93, 100, 140, 143, 168, 171, 175, 176, 179, 191, 200, 205, 219, 221, 253, 255, 255, 290, 301], "q = (1/2, 1/2, 1/2)": [42, 44, 44, 52, 56, 60, 62, 69, 76, 80, 84, 99, 102, 139, 147, 167, 171, 174, 175, 180, 191, 199, 205, 219, 222, 253, 253, 256, 290, 301]}, "dispersion_cm-1": {"(ζ, 0, 0)": {"ζ = 0": [0, 0, 0, 32, 36, 43, 46, 47, 61, 74, 80, 89, 90, 109, 166, 167, 171, 175, 181, 192, 194, 205, 209, 216, 217, 251, 259, 273, 290, 297], "ζ = 1/2*": [21, 21, 30, 32, 35, 42, 45, 45, 65, 77, 81, 91, 102, 117, 162, 165, 167, 180, 181, 190, 197, 206, 208, 215, 219, 254, 262, 271, 294, 313], "ζ = 1": [23, 32, 33, 35, 35, 42, 43, 45, 74, 79, 82, 95, 112, 124, 159, 163, 168, 181, 186, 190, 200, 207, 208, 215, 218, 253, 260, 273, 302, 324]}, "(0, ζ, 0)": {"ζ = 0": [0, 0, 0, 36, 36, 43, 46, 47, 60, 74, 80, 89, 90, 165, 166, 171, 172, 181, 184, 192, 193, 208, 209, 216, 221, 251, 259, 273, 276, 290], "ζ = 1/2*": [43, 44, 44, 52, 53, 59, 63, 71, 77, 81, 87, 96, 99, 141, 145, 168, 173, 173, 175, 180, 190, 201, 204, 219, 222, 251, 253, 258, 288, 302], "ζ = 1": [23, 32, 33, 35, 35, 42, 43, 45, 74, 79, 82, 95, 112, 124, 159, 163, 168, 181, 186, 190, 200, 207, 208, 215, 218, 253, 260, 273, 302, 324]}, "(0, 0, ζ)": {"ζ = 0": [0, 0, 0, 32, 36, 43, 46, 47, 68, 74, 80, 89, 98, 109, 166, 167, 171, 181, 191, 192, 205, 208, 209, 213, 216, 259, 271, 273, 276, 290], "ζ = 1/4*": [12, 15, 19, 31, 36, 36, 46, 46, 64, 77, 81, 88, 98, 113, 164, 167, 170, 181, 191, 192, 205, 208, 209, 213, 215, 259, 271, 272, 276, 290], "ζ = 1/2": [24, 24, 25, 28, 35, 36, 37, 46, 64, 77, 83, 86, 99, 117, 163, 166, 168, 181, 191, 192, 205, 208, 209, 214, 214, 259, 271, 272, 277, 290]}}, "density_of_states": {"bin_width_cm-1": 20, "percent_of_modes": [1, 8, 12, 12, 8, 2, 1, 4, 13, 10, 12, 1, 8, 3, 4, 2, 0]}, "mean_frequency_cm-1": 146, "mean_frequency_by_element_cm-1": {"Bi": 76, "As": 163, "S": 207}, "debye_temperature_of_the_mean_frequency_K": 280, "widest_gap_cm-1": 25, "branch_groups": [{"branches": 25, "range_cm-1": [0, 224], "kinetic_energy_percent": {"Bi": 47, "S": 33, "As": 20}}, {"branches": 5, "range_cm-1": [249, 325], "kinetic_energy_percent": {"S": 75, "As": 20}}], "zero_point_energy_meV_per_atom": 27.2, "vibrational_free_energy_meV_per_atom": {"50 K": 26, "100 K": 19, "200 K": -6, "298 K": -42, "600 K": -195, "1000 K": -459}, "vibrational_entropy_J_per_K_mol_atoms": {"50 K": 7.4, "100 K": 16.7, "200 K": 30.5, "298 K": 39.7, "600 K": 56.7, "1000 K": 69.3}, "isochoric_heat_capacity_J_per_K_mol_atoms": {"50 K": 9.9, "100 K": 17.1, "200 K": 22.3, "298 K": 23.7, "600 K": 24.6, "1000 K": 24.8}, "isochoric_specific_heat_at_298_K_J_per_g_K": 0.212, "mean_on_site_force_constant_N_per_m": {"Bi": 106, "As": 135, "S": 88}, "rms_displacement_along_one_axis_at_298_K_Å": null, "rms_displacement_along_one_axis_at_0_K_Å": null, "rms_displacement_by_axis_at_298_K_Å": null}, "structure": {"cell": {"a": 10.841, "b": 4.057, "c": 12.699, "beta": 112.94}, "sites": [["Bi", "4i", 0.087, 0, 0.3975], ["Bi", "4i", 0.2736, 0, 0.8331], ["As", "4i", 0.1152, 0, 0.0088], ["S", "4i", 0.3317, 0, 0.4211], ["S", "4i", 0.4737, 0, 0.7634]], "relaxed_in": "r²SCAN+rVV10", "starting_structure": "a calculated one, made by putting other elements into a structure from the Materials Project or the Crystallography Open Database and relaxing it with the learned potential PET-OMat"}, "ground_state": {"method": "r²SCAN+rVV10", "program": "dft", "energy_above_hull_meV_per_atom": 15, "magnetic_order": "none"}, "notes_on_the_results": {"notes": ["No mode is imaginary at the wavevectors that were calculated. Between them the interpolation dips to 5i cm⁻¹ in a few modes, which is probably its own error.", "The zone's boundary is listed only where a wave doubles the cell. The softest mode there has 91% of its kinetic energy on Bi, and moves the atoms mostly along b. Bi moves furthest.", "The displacements are unsettled and may be far off, and the sums at 50 to 200 K are less sure than the rest, since they rest on the longest waves, which the interpolation makes too soft."]}, "run_times": {"this_property": ["r²SCAN+rVV10 single point, 83 runs: from 22 s (10 atoms, 256 k-points) to 68 s (20 atoms, 128 k-points) on 16 vCPUs (AMD EPYC), summing to 59 min.", "r²SCAN DFPT permittivity and Born charges with their ground state (10 atoms, 180 k-points, further k-points of its own for the field's response): 2.2 min on 16 vCPUs (AMD EPYC).", "phonopy, phonon spectrum and thermal properties from given force constants (10 atoms): 3 s on 4 vCPUs (AMD EPYC).", "phonopy, phonon density of states from given force constants (10 atoms): 2 s on 4 vCPUs (AMD EPYC).", "phonopy, phonon dispersion from given force constants (10 atoms): 1 s on 4 vCPUs (AMD EPYC).", "Together these used 16 vCPU-hours."]}}